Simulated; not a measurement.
{"formula": "BaCr4Sb2O12", "space_group": "I4/m", "property": "refractive index and optical absorption", "method": {"name": "r²SCAN+U by independent particles, moved to HSE06's gap, without excitons, local fields, phonons or spin–orbit coupling", "program": "dft", "known_error": "We have no test on magnets, and in our tests on 54 other crystals with direct gaps over 1.2 eV, it missed the refractive index measured below the gap by 3% on average."}, "notes": ["In a magnet one shift for all transitions is crude, and those within an ion's own shell, which colour many such crystals, are missing. If p, d or f levels of Sb form a band edge, spin–orbit coupling mixes them, which can brighten a weak or forbidden transition, though not one that parity forbids.", "The onsets share the error of HSE06's gap. In our tests on 44 magnetic insulators of 3d metals, HSE06 missed the measured gap, mostly an edge of absorption, by 0.7 eV on average, and was usually too wide.", "The remaining notes are on the crystal's structure and ground state.", "In our tests on oxides, the gap in r²SCAN with a U missed measured ones by 0.5 eV on average, and was about as often too wide as too narrow.", "r²SCAN+U can choose the wrong magnetic order, or give one to a crystal that really has none."], "caution": "The crystal's structure or ground state is in some doubt; see the notes after the results.", "structure": {"cell": {"a": 10.101, "c": 9.059}, "sites": [["Ba", "4e", 0, 0, 0.2191], ["Cr", "16i", 0.1506, 0.3322, 0.1654], ["Sb", "8h", 0.1643, 0.6482, 0], ["O", "8h", 0.1528, 0.1969, 0], ["O", "8h", 0.1608, 0.4562, 0], ["O", "16i", 0.0424, 0.6681, 0.1682], ["O", "16i", 0.1529, 0.2014, 0.3345]], "relaxed_in": "r²SCAN+U (U = 1 eV on Cr)", "starting_structure": "a guess, made by putting other elements into another crystal's structure, and relaxing or resizing it with learned potentials"}, "values": {"refractive_index_at_long_wavelengths": 1.99, "electronic_permittivity": 3.94, "refractive_index_at_589_nm": 2.02, "refractive_index_at_589_nm_by_polarisation": {"across c": 1.99, "along c": 2.08}, "birefringence_at_long_wavelengths": 0.081, "birefringence_at_589_nm": 0.087, "abbe_number": 36, "onset_of_direct_absorption_at_1_per_μm_eV": 4.85, "onset_above_band_gap_eV": 0.17, "onset_of_direct_absorption_at_10_per_μm_eV": 5.21, "direct_absorption_at_589_nm_per_μm": 0, "efficiency_of_an_ideal_solar_cell_0.5_μm_thick_by_direct_absorption_percent": 0.0}, "ground_state": {"method": "r²SCAN+U", "program": "dft", "energy_above_hull_meV_per_atom": 0, "magnetic_order": "antiferromagnetic"}, "notes_on_the_results": {"notes": ["Every transition is moved up by 1.45 eV, which makes the least direct gap 4.74 eV, as in HSE06. The band gap in HSE06 is 4.67 eV, and without phonons nothing is absorbed between the two.", "The transition across r²SCAN+U's least direct gap is forbidden or nearly so: its Kane energy 2|p|²/m is under 0.01 eV. The first transition at that point whose mean Kane energy is 1 eV or more lies 1.71 eV higher.", "The polarisations' onsets lie close together: their spread, from where one reaches 1 per μm to where all do, is 0.02 eV.", "Up to 12 eV, the mean ε₂, smoothed by 0.1 eV, has peaks of 1.5 at 5.6 eV and 5.9 at 8.0 eV.", "The remaining notes are on the crystal's structure and ground state.", "In rougher runs, whose k-points may differ, another magnetic order lies only 2.0 meV per Cr above the one that is given, and has a gap in r²SCAN+U that is about 0.4 eV narrower."]}, "run_times": {"this_property": ["HSE06 single point with band energies (76 atoms, 4 k-points, bands at 4 k-points, spin-polarised): 99 s on 32 vCPUs (AMD EPYC).", "r²SCAN+U single point with independent-particle optics (76 atoms, 48 k-points, 12-point k-mesh for the optics, 643 bands, k·p interpolation between the k-points, spin-polarised): 3.2 min on 16 vCPUs (AMD EPYC).", "r²SCAN+U single point with independent-particle optics (76 atoms, 48 k-points, 1 k-point for the optics, 213 empty bands, spin-polarised): 7.5 min on 16 vCPUs (AMD EPYC).", "Together these used 3.7 vCPU-hours."]}}